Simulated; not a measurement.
{"formula": "MgMnCu4Zn2", "space_group": "P4/mmm", "property": "magnetic moments under pressure", "method": {"name": "r²SCAN, from cells of slightly less and more volume with the shape and atoms relaxed, at 0 K", "program": "dft", "known_error": "In our tests of r²SCAN on three strongly magnetic metals, the net moment's fall with pressure was within 12% of the measured one in two of them, but three times too small in YFe₂, and in 29 crystals whose d ln m/d ln V was 1 or more, another meta-GGA found no magnetic order in half, and typically differed by a factor of two in the rest."}, "notes": ["The remaining notes are on the crystal's structure and ground state.", "r²SCAN can give a metal moments that are too large, or that the real one lacks, and can choose the wrong order."], "structure": {"cell": {"a": 4.2, "c": 5.975}, "sites": [["Mg", "1a", 0, 0, 0], ["Mn", "1d", 0.5, 0.5, 0.5], ["Cu", "4i", 0, 0.5, 0.2583], ["Zn", "1b", 0, 0, 0.5], ["Zn", "1c", 0.5, 0.5, 0]], "relaxed_in": "r²SCAN", "starting_structure": "a calculated one from the Open Quantum Materials Database"}, "values": {"log_moment_slope_with_log_volume": 0.3, "hydrostatic_bulk_modulus_GPa": 110}, "ground_state": {"method": "r²SCAN", "program": "dft", "energy_above_hull_meV_per_atom": 53, "magnetic_order": "antiferromagnetic"}, "notes_on_the_results": {"notes": ["With 2% less and more volume (steps of 0.02 in ln V), and the shape and atoms relaxed, in the same magnetic order, the pressure changes by +2.31 and −2.11 GPa, which is a bulk modulus of 110 GPa. Each 1% of volume changes a by 0.28% and c by 0.45%.", "The integral of the spin density's size, which is 0.58 μB per atom, changes by −0.61% when squeezed and by +0.58% when stretched, so d ln m/d ln V is 0.30."]}, "run_times": {"this_property": ["r²SCAN relaxation in a fixed cell, 7 runs (16 atoms, 432 k-points, spin-polarised): from 24 s (1 step) to 35 s (3 steps) on 16 vCPUs (Intel Xeon), summing to 3.3 min."]}}